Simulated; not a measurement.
{"formula": "BaIrGe", "space_group": "P4/nmm", "property": "magnetic moments under pressure", "method": {"name": "r²SCAN+rVV10, from cells of slightly less and more volume with the shape and atoms relaxed, at 0 K", "program": "dft", "known_error": "In our tests of r²SCAN on three strongly magnetic metals, the net moment's fall with pressure was within 12% of the measured one in two of them, but three times too small in YFe₂, and in 29 crystals whose d ln m/d ln V was 1 or more, another meta-GGA found no magnetic order in half, and typically differed by a factor of two in the rest."}, "notes": ["Its molecules, chains or layers are only weakly bound to one another, so the modulus, and any slope per GPa, is rough.", "The values leave out spin–orbit coupling."], "caution": "The crystal's structure or ground state is in some doubt; see the notes after the results.", "structure": {"origin_choice": 2, "cell": {"a": 4.193, "c": 9.624}, "sites": [["Ba", "2c", 0.25, 0.25, 0.2929], ["Ir", "2a", 0.75, 0.25, 0], ["Ge", "2c", 0.25, 0.25, 0.8652]], "relaxed_in": "r²SCAN+rVV10", "starting_structure": "a calculated one from the Open Quantum Materials Database"}, "values": {"log_moment_slope_with_log_volume": -1.8, "hydrostatic_bulk_modulus_GPa": 24.3}, "ground_state": {"method": "r²SCAN+rVV10", "program": "dft", "energy_above_hull_meV_per_atom": 0, "magnetic_order": "ferromagnetic", "kind_of_order_is_decided_in_this_method": false}, "notes_on_the_results": {"notes": ["With 2% less and more volume (steps of 0.02 in ln V), and the shape and atoms relaxed, in the same magnetic order, the pressure changes by +0.51 and −0.46 GPa, which is a bulk modulus of 24.3 GPa. Each 1% of volume changes a by 0.08% and c by 0.85%.", "The integral of the spin density's size, which is 0.12 μB per atom, changes by +3.01% when squeezed and by −4.18% when stretched, so d ln m/d ln V is −1.80. The net moment changes by +0.010 and −0.015 μB per formula unit.", "The remaining notes are on the crystal's structure and ground state.", "The magnetic order is undecided, since a rougher run with opposed spins, which are slight within the atomic spheres, ended near or below parallel spins and wasn't followed up. DFT often gives a metal weak moments that the real one lacks, so this one's may not be real.", "The moments vanish in a run with spin–orbit coupling, so the magnetic order that is given may exist only without it."]}, "run_times": {"this_property": ["r²SCAN+rVV10 relaxation in a fixed cell, 5 runs (6 atoms, 576 k-points, spin-polarised): from 12 s (1 step) to 30 s (4 steps) on 16 vCPUs (AMD EPYC), summing to 1.8 min."]}}